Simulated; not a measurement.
{"formula": "Ta2RhGa3", "space_group": "P6_3/mmc", "property": "electric field gradients and quadrupole couplings", "method": {"name": "r²SCAN", "program": "dft", "known_error": "In our tests on 74 crystals, 83 quadrupole couplings of various elements lay typically 10% from the measured ones, and within 25% four times in five, though small ones can be far off."}, "notes": ["The gradients are for atoms at rest. Vzz is the tensor's principal value of largest size. A coupling is the size of eQVzz/h, for the isotope's tabulated quadrupole moment Q (Stone, IAEA, INDC(NDS)-0833, 2021).", "Spin–orbit coupling is left out, which can move the gradients at and beside Ta. In our tests it moved some heavy elements' by next to nothing, and Bi's in Bi₂Se₃ by over half."], "caution": "Some of these results are doubtful; see the notes after them.", "values": {"sites": {"Ta": {"Vzz_1e21_V_per_m2": -3.75, "asymmetry": 0.0, "isotope": "181Ta", "quadrupole_coupling_size_MHz": 287, "highest_NQR_line_MHz": 61.6}, "Rh": {"Vzz_1e21_V_per_m2": 1.78, "asymmetry": 0.0}, "Ga": {"Vzz_1e21_V_per_m2": -5.7, "asymmetry": 0.6, "Vzz_axis": "along c", "isotope": "69Ga", "quadrupole_coupling_size_MHz": 23.6, "highest_NQR_line_MHz": 12.5}}}, "structure": {"cell": {"a": 5.119, "c": 7.969}, "sites": [["Ta", "4f", "1/3", "2/3", 0.0703], ["Rh", "2a", 0, 0, 0], ["Ga", "6h", 0.8285, 0.657, 0.25]], "relaxed_in": "r²SCAN", "starting_structure": "a calculated one from the Alexandria database"}, "ground_state": {"method": "r²SCAN", "program": "dft", "energy_above_hull_meV_per_atom": 44, "magnetic_order": "none"}, "notes_on_the_results": {"notes": ["By Löwdin's projections, Ga's p orbital along the axis of Vzz holds 0.93 electrons, and the two across it 0.75 each on average. These counts move charge from anions to cations, so they compare only between sites with like neighbours, and to about 0.03 electron. In our tests an imbalance of under 0.2 electron followed the gradient poorly.", "At Ta and Rh, a coarser mesh of k-points may change the gradient by up to a quarter, or by 0.04 × 10²¹ V/m² where it is small."]}, "run_times": {"this_property": ["r²SCAN single point with electric field gradients (12 atoms, 1,176 k-points): 8 s on 16 vCPUs (AMD EPYC).", "r²SCAN single point with electric field gradients (12 atoms, 700 k-points): 18 s on 4 vCPUs (AMD EPYC).", "r²SCAN single point (12 atoms, 700 k-points): 26 s on 4 vCPUs (AMD EPYC).", "Together these used 5.1 vCPU-minutes."]}}